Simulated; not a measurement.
{"formula": "Na2VOF4", "space_group": "C2/c", "property": "Bader charges", "method": {"name": "r²SCAN+U (U = 1 eV on V), with Bader's analysis of the density", "program": "our DFT code", "known_error": "In our tests on over 100 crystals, our DFT code's and VASP's mean charges of an element differed by 0.01 e in the median, and by about 0.3 e at most, in perchlorates, where our DFT code's match a calculation with all the electrons."}, "notes": ["A Bader charge is not an oxidation state: in a salt it's usually smaller, and in an alloy it also counts how the atoms share the space.", "Our own script averages the atoms' charges, and gives any maximum of the density on a bond between two like atoms of a non-metal or metalloid to those atoms.", "The remaining notes are on the crystal's structure and ground state.", "In our tests on five chlorides and bromides, the gap in r²SCAN with a U was up to 1.5 eV too narrow. We have tested no fluoride, whose gap may be several eV too narrow.", "r²SCAN+U can choose the wrong magnetic order, or give one to a crystal that really has none.", "A U can give moments to a compound with one d electron that really has none, as it does the metal SrVO₃, and VO₂, whose ions really pair."], "caution": "The crystal's structure or ground state is in some doubt; see the notes after the results.", "values": {"mean_charges_e": {"Na": 0.91, "V": 2.23, "O": -0.91, "F": -0.79}, "mean_basin_volumes_Å3": {"Na": 8.4, "V": 7.2, "O": 18.5, "F": 14.9}}, "structure": {"cell": {"a": 12.628, "b": 10.198, "c": 6.722, "beta": 107.11}, "sites": [["Na", "8f", 0.1019, 0.1062, 0.1241], ["Na", "8f", 0.1667, 0.4039, 0.0312], ["V", "8f", 0.1347, 0.2626, 0.5818], ["O", "8f", 0.0133, 0.3263, 0.5116], ["F", "8f", 0.0932, 0.0909, 0.4611], ["F", "8f", 0.1544, 0.1877, 0.8494], ["F", "8f", 0.1885, 0.3027, 0.3437], ["F", "8f", 0.2121, 0.4151, 0.7271]], "relaxed_in": "r²SCAN+U (U = 1 eV on V)", "starting_structure": "a calculated one from the Materials Project"}, "ground_state": {"method": "r²SCAN+U", "program": "our DFT code", "energy_above_hull_meV_per_atom": 0, "magnetic_order": "ferromagnetic", "kind_of_order_is_decided_in_this_method": false}, "notes_on_the_results": {"notes": ["The remaining notes are on the crystal's structure and ground state.", "The magnetic order is undecided, since the lowest states are too close to rank with confidence.", "The gap depends on the order: in r²SCAN+U and on the same k-points, another state, with opposed spins and no net moment, has a gap that is 0.08 eV wider."]}, "run_times": {"this_property": ["Our DFT code, r²SCAN+U single point with Bader charges (32 atoms, 108 k-points, spin-polarised): 58 s on 16 vCPUs (AMD EPYC)."]}}